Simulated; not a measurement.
{"fragment": "NO", "formula": "NO", "face": "Ru(10-11)", "about": "Part of a network of reactions for the thermal atomic layer deposition of Ru on itself. The slab was cut from the crystal at rev-vdW-DF2's lattice (a = 2.711, c = 4.276 Å), and is 6.5 Å thick, with its lowest 50% of atoms held. In rev-vdW-DF2 its surface energy is 10% above that of the lowest face that was tried, (0001). In rev-vdW-DF2's tests of this slab with Cl, CO and an adatom, a finer k-mesh than the energies' moved an energy of adsorption by up to 0.02 eV (1.0%), a wider cell (where the site was the same) by 0.008 eV (0.4%), and more held layers by 0.09 eV (4.8%), where the percentages are of those energies' mean size.", "method": "Plane-wave PAW DFT. rev-vdW-DF2 made the structures and vibrations, from starts that learned potentials proposed, and r²SCAN+rVV10, optB88-vdW and RPBE are single points on those structures. optB88-vdW is close kin to rev-vdW-DF2, so their agreement shows little, and RPBE has no dispersion, so it binds large fragments too weakly. A star marks what is adsorbed. Each fragment is alone in its cell on a clean face, where a film that grows is crowded and rough. Energies are electronic, with no zero-point energy unless they say so. The slab is Ru56, with its lowest 28 atoms held, in a cell of 0.93 nm² by 22.5 Å, with a dipole correction. Its k-mesh is 2×2 shifted for structures and 3×3 for energies, which are extrapolated from a Gaussian smearing of 0.2 eV. Each energy had a search for lower electronic states. rev-vdW-DF2's also tested for a magnet, and the other methods have spin only where it found one. Free molecules and solids were relaxed in rev-vdW-DF2 too, in cells and meshes of their own, and each method has one cutoff for them and the slab. Atoms count as bonded within 1.22 times the sum of their covalent radii plus 0.1 Å, and hollows of different stacking aren't told apart. Wavenumbers are with the slab held still, so by the reduced mass the stretch of a bond to one of its atoms is too low, by up to about half where that atom is much the lighter.", "search": "The learned potential PET-MAD relaxed 40 starts, which were made by docking it at random sites. It then tried 16 changes to the lowest. Another learned potential relaxed 48 more starts. DFT relaxed 5 of the proposed structures.", "known_errors": ["Against 9 binding energies of H, O and small molecules on Ru, Rh and Ir, derived from measurements, the mean absolute error was 0.33 eV (29% of the mean size) in rev-vdW-DF2, 0.49 (43%) in r²SCAN+rVV10, 0.33 (29%) in optB88-vdW and 0.29 (25%) in RPBE. In rev-vdW-DF2, all of them were too strong. RPBE's error is mostly that of NH₃ and two alkanes, which it binds too weakly or not at all. In rev-vdW-DF2, 7 differences between them of over 0.2 eV (0.61 on average) were 25% off, and 100% had the right sign. So rev-vdW-DF2 missed our pass mark (0.2 eV and 25%, with differences under 50% off and 85% right in sign). Trends between faces are barely tested. No measured case had a halogen, a precursor or a large ligand, or was on Mo or a compound.", "A random 75 early fragments were searched again, about three times as hard and from another seed. In rev-vdW-DF2 that found a state over 0.1 eV lower (3% of a mean formation energy) in 6 of them, by at most 0.8 eV. The larger ones among them had had about 50 to 65 starts on PET-MAD, where later ones have 112."], "adsorption_energy_eV": {"reaction": "NO(g) → NO*", "unpaired_electrons_in_the_gas": 1, "rev-vdW-DF2": -3.06, "r²SCAN+rVV10": -3.19, "optB88-vdW": -2.99, "RPBE": -2.15, "range": "1.04 eV, 37% of their mean size (0.20 eV without RPBE)", "signs": "agree"}, "formation_energy_eV": {"reaction": "NH3(g) + H2O(g) → NO* + 2.5 H2(g)", "rev-vdW-DF2": 1.16, "r²SCAN+rVV10": 1.27, "optB88-vdW": 1.11, "RPBE": 1.94, "range": "0.83 eV, 61% of their mean size (0.16 eV without RPBE)", "signs": "agree"}, "desorption": {"about": "Whole, by detailed balance with an ideal gas, assuming that every collision sticks with no barrier, on 15 sites a nm². It may react sooner. The adsorbate's atoms vibrate harmonically on a rigid slab, with imaginary modes and those under 50 cm⁻¹ raised to that, which understates the entropy of what is loosely bound.", "°C": [200, 300, 400], "rev-vdW-DF2_zero_point_change_on_adsorbing_eV": 0.05, "free_energy_of_adsorption_at_10_Pa_eV": {"rev-vdW-DF2": [-1.79, -1.52, -1.26], "r²SCAN+rVV10": [-1.91, -1.65, -1.39], "optB88-vdW": [-1.72, -1.45, -1.19], "RPBE": [-0.88, -0.62, -0.36]}, "log10_rate_constant_per_s": {"rev-vdW-DF2": [-14.9, -9.3, -5.4], "r²SCAN+rVV10": [-16.2, -10.4, -6.3], "optB88-vdW": [-14.1, -8.7, -4.8], "RPBE": [-5.2, -1.3, 1.4], "range": [11.0, 9.1, 7.7], "range_without_RPBE": [2.1, 1.7, 1.5]}}, "in_rev-vdW-DF2": {"bonded": "N to 2 Ru; O to 2 Ru", "bonds_to_the_slab_Å": {"N1–Ru(s)": [1.96, 1.96], "O2–Ru(s)": [2.14, 2.15]}, "own_bonds_Å": {"N1–O2": 1.38}, "bader_charge_e": -0.97, "bader_charges_e": {"N1": -0.37, "O2": -0.6}, "work_function_eV": {"clean": 5.2, "with_it": 5.35}, "d_band_centre_of_the_bonded_atoms_when_clean_eV": -1.38, "largest_move_of_a_slab_atom_Å": 0.11, "wavenumbers_cm-1": "279 318 357 473 514 754", "poses_and_their_eV_above_it_on_the_structures_mesh": [["N to 2 Ru; O to 2 Ru", 0.0], ["N to 2 Ru; O to 2 Ru", 0.02], ["N to 3 Ru", 0.12], ["N to 1 Ru", 0.22]], "structure_Å": "N1 0.00 0.00 1.23; O2 1.38 0.00 1.31; Ru(s) -0.70 -1.42 0.08; Ru(s) -0.70 1.42 0.08; Ru(s) 1.96 1.36 -0.23; Ru(s) 1.96 -1.37 -0.23"}, "run_times": ["a search for a fragment's poses with the learned potential PET-MAD (58 atoms): 107 s on 16 vCPUs (Intel Xeon).", "relaxations with a learned potential, and not DFT (58 atoms): 6 s on one shared H100.", "rev-vdW-DF2 relaxation of a slab, 6 runs (56 to 58 atoms): 27 to 252 s each on 16 vCPUs (AMD EPYC, Intel Xeon).", "rev-vdW-DF2 single point on a slab, with a search for lower electronic states, 3 runs (56 to 58 atoms): 19 to 724 s each on 16 vCPUs (AMD EPYC, Intel Xeon).", "r²SCAN+rVV10 single point on a slab, with a search for lower electronic states, 2 runs (56 to 58 atoms): 134 to 154 s each on 16 vCPUs (AMD EPYC).", "optB88-vdW single point on a slab, with a search for lower electronic states, 2 runs (56 to 58 atoms): 45 to 59 s each on 16 vCPUs (AMD EPYC, Intel Xeon).", "RPBE single point on a slab, with a search for lower electronic states, 2 runs (56 to 58 atoms): 28 to 65 s each on 16 vCPUs (AMD EPYC, Intel Xeon).", "rev-vdW-DF2 force constants of an adsorbate by finite differences in the DFT code (58 atoms): 154 s on 16 vCPUs (Intel Xeon)."]}